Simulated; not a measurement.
{"formula": "Li4PuO4", "space_group": "C2/m", "property": "electric field gradients and quadrupole couplings", "method": {"name": "r²SCAN+U (U = 1 eV on Pu)", "program": "dft", "known_error": "In our tests on 74 crystals, none a known magnet or with a U, 83 quadrupole couplings lay typically 10% from the measured ones, but small ones can be far off, and in four salts with nearly degenerate d orbitals Fe's Mössbauer splittings were mostly 1.6 to 3 times too large."}, "notes": ["The gradients are for atoms at rest. Vzz is the tensor's principal value of largest size. A coupling is the size of eQVzz/h, for the isotope's tabulated quadrupole moment Q (Stone, IAEA, INDC(NDS)-0833, 2021). A site's number counts its element's sites in the structure's order.", "Spin–orbit coupling is left out, which can move the gradients at and beside Pu. In our tests it moved some heavy elements' by next to nothing, and Bi's in Bi₂Se₃ by over half.", "The gradients are those of the magnetic state, whose order, uneven filling of the orbitals or slight distortion can give a site a gradient or an asymmetry that the structure's symmetry forbids. Where it makes a site's atoms differ, the largest is given. An NQR line leaves out the hyperfine field of that order, which would split it.", "The remaining notes are on the crystal's structure and ground state.", "With spin–orbit coupling a gap in r²SCAN+U is usually too narrow, so it needn't be nearer the real one than the gap without.", "r²SCAN+U can choose the wrong magnetic order, or give one to a crystal that really has none."], "caution": "Some of these results are doubtful; see the notes after them.", "values": {"sites": {"Li1": {"Vzz_1e21_V_per_m2": -0.141, "asymmetry": 0.85, "Vzz_axis": "along b", "isotope": "7Li", "quadrupole_coupling_size_MHz": 0.137, "highest_NQR_line_MHz": 0.076}, "Li2": {"Vzz_1e21_V_per_m2": -0.172, "asymmetry": 0.47, "Vzz_axis": "towards a neighbouring O", "isotope": "7Li", "quadrupole_coupling_size_MHz": 0.166, "highest_NQR_line_MHz": 0.086}, "Pu": {"Vzz_1e21_V_per_m2": null}, "O1": {"Vzz_1e21_V_per_m2": 1.74, "asymmetry": 0.6, "isotope": "17O", "quadrupole_coupling_size_MHz": 1.08, "highest_NQR_line_MHz": 0.305}, "O2": {"Vzz_1e21_V_per_m2": 1.01, "asymmetry": 0.96, "isotope": "17O", "quadrupole_coupling_size_MHz": 0.624, "highest_NQR_line_MHz": 0.166}}}, "structure": {"cell": {"a": 10.295, "b": 3.282, "c": 7.574, "beta": 124.14}, "sites": [["Li", "4i", 0.1992, 0, 0.8112], ["Li", "4i", 0.3542, 0, 0.6073], ["Pu", "2a", 0, 0, 0], ["O", "4i", 0.2196, 0, 0.3067], ["O", "4i", 0.4156, 0, 0.1183]], "relaxed_in": "r²SCAN+U (U = 1 eV on Pu)", "starting_structure": "a calculated one from the Alexandria database"}, "ground_state": {"method": "r²SCAN+U", "program": "dft", "energy_above_hull_meV_per_atom": 105, "magnetic_order": "antiferromagnetic"}, "notes_on_the_results": {"notes": ["In 10²¹ V/m², Vzz comes out as +13.9 (asymmetry 0.47) at Pu. That isn't given as a value, since the f shell may be partly filled, and this calculation can't be relied on for which of its orbitals are filled.", "Where the asymmetry is near 1, Vzz's sign and axis say little.", "The remaining notes are on the crystal's structure and ground state.", "The ground state's moments on plutonium are the spins alone, without the orbital moments that spin–orbit coupling brings. The real moments on plutonium, and their order, may be quite different, or they may vanish.", "The electrons with a U may settle in several states, and this is the lowest that a search found in this cell."]}, "run_times": {"this_property": ["r²SCAN+U single point with electric field gradients (18 atoms, 210 k-points, spin-polarised): 28 s on 16 vCPUs (Intel Xeon)."]}}